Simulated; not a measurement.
{"formula": "La7Pt2In2", "space_group": "Imm2", "property": "relaxed structure and formation energy", "method": {"name": "r²SCAN", "program": "dft", "known_error": "On alloys and other crystals with few anions or none in our tests, it missed measured formation enthalpies by 0.05 eV per atom and volumes by 1.5% on average. Its competing phases and elements may have used any of our builds. Put on one zero, their energies agreed within 0.13 meV per atom in nine of ten, but about one magnetic run in fifty ended in another state."}, "notes": ["A learned potential took the relaxation's first steps, and DFT finished it. No distortion of lower symmetry was looked for, except any that an order of spins or orbitals brings, so the crystal may be unstable against one.", "The values with spin–orbit coupling rest on a further run, with no atom moved and the spins started along c. All the others leave it out.", "The hull is built from a list of measured and predicted phases of these elements, in the same method. Most of those were relaxed by a learned potential and then loosely by DFT, which in a few left the potential's cell as it was.", "In our tests the cohesive energies of 22 transition metals missed by 0.4 eV per atom on average, and a compound carries its elements' errors in proportion.", "The states at the Fermi level are averaged over about 0.1 eV.", "A label such as La1 counts that element's sites, in the structure's order.", "The formation energy is relative to double hcp La, fcc Pt and tetragonal In.", "Our list of phases has no other structure of this formula, so none was compared."], "caution": "Some of these results are doubtful; see the notes after them.", "values": {"formation_energy_eV_per_atom": -0.685, "energy_above_hull_meV_per_atom": 80, "cohesive_energy_eV_per_atom": 4.66, "band_gap_eV": 0.0, "states_at_fermi_level_per_eV_per_atom": 1.02, "unenhanced_sommerfeld_coefficient_mJ_per_K2_per_mol_of_atoms": 2.4, "density_g_per_cm3": 7.42, "volume_Å3_per_atom": 32.37, "magnetic_order": "antiferromagnetic", "kind_of_order_is_decided_in_this_method": true, "net_moment_μB_per_formula_unit": 0.0, "formation_energy_with_spin_orbit_eV_per_atom": -0.68, "band_gap_with_spin_orbit_eV": 0.0, "states_at_fermi_level_with_spin_orbit_per_eV_per_atom": 0.98, "dimensions_of_bonding": 3, "is_polar": true, "nearest_neighbours_Å": {"La–Pt": 2.99, "La–In": 3.34}, "neighbours": {"La1": "3 In (2 at 3.35 and 1 at 3.53 Å), 10 La (8 at 3.92 and 2 at 3.93 Å) and 2 Pt at 4.04 Å", "La2": "2 Pt at 3.03 Å (81° apart), 3 In (1 at 3.39 and 2 at 3.43 Å) and 7 La at 3.83 to 4.15 Å", "La3": "3 Pt (2 at 3.00 and 1 at 3.58 Å, the nearest two 82° apart), 1 In at 3.39 Å and 10 La at 3.79 to 3.98 Å", "La4": "2 Pt at 2.99 Å (82° apart), 2 In at 3.34 Å and 7 La at 3.79 to 3.93 Å", "Pt": "8 La (6 at 2.99 to 3.03, 1 at 3.58 and 1 at 4.04 Å) and 2 Pt at 3.93 Å", "In1": "7 La (4 at 3.34, 2 at 3.39 and 1 at 3.53 Å)", "In2": "8 La (2 at 3.35, 2 at 3.39 and 4 at 3.43 Å)"}, "shortest_distances_of_other_pairs_Å": {"In–In": 3.93}, "lowest_mixture_of_other_formulas": [{"formula": "La5In3", "space_group": "I4/mcm", "share_of_atoms": 0.444, "formation_energy_eV_per_atom": -0.547, "structure_is_by_analogy": true}, {"formula": "La12Pt7In", "space_group": "I4/mcm", "share_of_atoms": 0.303, "formation_energy_eV_per_atom": -1.021, "structure_is_by_analogy": true}, {"formula": "La7Pt3", "space_group": "P6_3mc", "share_of_atoms": 0.253, "formation_energy_eV_per_atom": -0.844, "structure_is_from": "the Materials Project"}], "energy_above_that_mixture_meV_per_atom": 80}, "structure": {"cell": {"a": 3.934, "b": 16.63, "c": 10.888}, "sites": [["La", "2a", 0, 0, 0], ["La", "4d", 0, 0.1226, 0.4276], ["La", "4d", 0, 0.3132, 0.6253], ["La", "4d", 0, 0.3537, 0.2828], ["Pt", "4d", 0, 0.2389, 0.9337], ["In", "2a", 0, 0, 0.6762], ["In", "2b", 0, 0.5, 0.7493]], "relaxed_in": "r²SCAN", "before_relaxation": {"source": "a calculated one from the Alexandria database", "space_group": "Imm2", "cell": {"a": 3.913, "b": 16.719, "c": 10.821}, "sites": [["La", "2a", 0, 0, 0], ["La", "4d", 0, 0.1244, 0.4312], ["La", "4d", 0, 0.3152, 0.6305], ["La", "4d", 0, 0.3522, 0.2809], ["Pt", "4d", 0, 0.2381, 0.9383], ["In", "2a", 0, 0, 0.6779], ["In", "2b", 0, 0.5, 0.7534]]}}, "notes_on_the_results": {"notes": ["DFT often gives a metal weak moments that the real one lacks, so this one's may not be real."]}, "run_times": {"relaxation_and_ground_state": ["The learned potential PET-MAD, first guess at the structure, which DFT may not use (11 atoms): 16 s on 4 vCPUs (AMD EPYC).", "r²SCAN single point, 2 runs (11 atoms): 53 s (135 k-points, light settings) and 2.9 min (40 k-points, spin-polarised) on 4 vCPUs (Intel Xeon).", "r²SCAN single point, 12 runs (11 atoms, spin-polarised): from 31 s (135 k-points, light settings) to 3.8 min (324 k-points) on 16 vCPUs, summing to 17 min.", "r²SCAN relaxation (11 atoms, 135 k-points, spin-polarised, 5 steps): 2.5 min on 16 vCPUs (Intel Xeon).", "r²SCAN single point with band energies (11 atoms, 324 k-points, bands at 177 k-points, spin-polarised): 3.7 min on 16 vCPUs (AMD EPYC).", "r²SCAN single point with density of states (11 atoms, 81 k-points, 648-point k-mesh for the density of states, spin-polarised): 51 s on 16 vCPUs (AMD EPYC).", "r²SCAN+SOC single point with density of states (11 atoms, 81 k-points, 648-point k-mesh for the density of states): 4.0 min on 16 vCPUs (AMD EPYC).", "Together these used 7.6 vCPU-hours."]}}